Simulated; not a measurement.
{"material": "ScB₂ on InAlP₂(110)", "family": "metallic compounds on III–V and II–VI semiconductors", "design": {"semiconductor": "InAlP2", "face": "(110)", "contact": "ScB2"}, "name": "ScB₂ on InAlP₂(110)", "semiconductor": "InAlP2", "semiconductor_face": "(110)", "contact": "ScB2", "contact_structure": "relaxed from COD 1510831", "contact_space_group": "P6/mmm", "spin": "none, so any magnetic order is left out", "terminating_element": null, "segregated_element": null, "method": "Periodic cells of alternating semiconductor and contact, each with two interfaces and its own orientation of the contact, which takes the strain. The learned potential PET-MAD chose each cell's endings and arrangement. Our DFT code then relaxed all but the semiconductor's middle in r²SCAN (PAW, 480 eV). A barrier joins r²SCAN's Fermi level to the bulk's HSE06 band edges through the electrostatic potential in that middle, with spin–orbit coupling in the valence edge. It and the interface energy are means of the cell's two interfaces. The interface energy is against the bulk semiconductor and the strained contact, whose strain energy is the learned potential's, at the chemical potentials given, which are in the middle of any range that is left free, and against the pure element for any added atoms. That with no reservoir has each cell at the potentials that favour it least, of those that the two crystals allow with the difference between the two mixed elements held as given. A relaxation has settled once its forces are under 0.12 eV/Å and the next step promises under 0.03 eV, or once they are under 0.35 eV/Å and two steps have gained under 0.03 eV.", "check_against_measurements": {"summary": "This method failed its comparison with measurements on such contacts. Against 47 published barriers of cleanly laid contacts on III–V crystals, nearly all pure metals and two on an antimony-covered face, it was 0.30 eV off (root mean square), and 0.19 eV too low on average. The difference between two contacts on one crystal was 0.22 eV off, which is worse than the 0.17 eV of predicting none, though the difference between two semiconductors under one metal did beat that. These compounds, the ordered alloys and interface energies are unchecked. So these values are this method's, and aren't known to be a real contact's.", "properties": {}}, "notes": ["every interface is clean and at 0 K; the search lets the outer 3 to 4 Å of each crystal mix, which for a reactive metal can take up most or all of the contact, as that may be only 11 Å thick", "the search is short and can miss the lowest arrangement, and the barriers have no image lowering or band bending", "the k-mesh is shifted to leave out the zone's centre, so states at a band's very edge aren't sampled; a negative barrier means that the Fermi level lies in the band, and its size is rough", "VASP supplied the band edges' small steps from the k-mesh to the true extrema, and the spin–orbit shift", "the two mixed elements' chemical potentials differ as the energies of formation of InP and AlP do, or as nearly as the contact allows", "InAlP₂ is an ordered crystal, which stands for the alloy with equal parts"], "caution": "Some of these results are doubtful; see the notes after them.", "electron_barrier_eV": 1.09, "hole_barrier_eV": 1.14, "hse06_band_gap_eV": 2.23, "interface_energy_J_per_m2": 0.8, "interface_energy_with_no_reservoir_J_per_m2": 2.13, "values_are": "means over the cells", "cells_without_a_result": 0, "barrier_standard_error_eV": 0.1, "barrier_standard_error_is": "from the 0.14 eV by which such a contact's cells usually scatter", "chemical_potentials_against_the_elements_eV": {"In": -0.36, "Al": -1.1, "P": -0.36, "Sc": -1.37, "B": -0.69}, "cells": [{"contact_face": "(10-10)", "contact_strains_percent": [4.4, -1.2], "area_angstrom2": 68.5, "formula": "Al18B59In15P39Sc36", "electron_barrier_eV": 1.11, "hole_barrier_eV": 1.12, "interface_energy_J_per_m2": 0.74, "rough_electron_barriers_at_the_semiconductors_upper_and_lower_faces_from_the_field_in_its_middle_eV": [1.02, 1.2], "k_mesh": [4, 4, 1], "largest_force_eV_per_angstrom": 0.074, "relaxation_settled": true, "thickest_mixed_layer_angstrom": 1.0, "contact_atoms": 95, "contact_atoms_over_3.6_angstrom_from_the_semiconductors": 59, "structure_from_the_learned_potential": {"lattice_angstrom": [[4.012, 5.692, 0.0], [-8.024, 5.692, 0.0], [-1.687, 0.443, 38.958]], "species": ["Sc", "Sc", "Sc", "Sc", "Sc", "Sc", "B", "B", "B", "B", "B", "B", "B", "B", "B", "B", "B", "P", "Sc", "Sc", "Sc", "Sc", "Sc", "Sc", "P", "P", "P", "P", "P", "Al", "Al", "Al", "In", "In", "In", "P", "P", "P", "Al", "P", "Al", "P", "Al", "P", "In", "In", "In", "P", "P", "P", "Al", "P", "Al", "P", "Al", "P", "In", "In", "In", "P", "P", "P", "Al", "P", "Al", "P", "Al", "P", "In", "In", "In", "P", "P", "P", "Al", "P", "Al", "P", "Al", "P", "P", "P", "P", "In", "In", "In", "Al", "Al", "Al", "P", "P", "P", "P", "P", "P", "Sc", "Sc", "Sc", "Sc", "Sc", "Sc", "B", "B", "B", "B", "B", "B", "B", "B", "B", "B", "B", "B", "Sc", "Sc", "Sc", "Sc", "Sc", "Sc", "B", "B", "B", "B", "B", "B", "B", "B", "B", "B", "B", "B", "Sc", "Sc", "Sc", "Sc", "Sc", "Sc", "B", "B", "B", "B", "B", "B", "B", "B", "B", "B", "B", "B", "Sc", "Sc", "Sc", "Sc", "Sc", "Sc", "B", "B", "B", "B", "B", "B", "B", "B", "B", "B", "B", "B"], "cartesian_positions_angstrom": [[-3.942, 10.009, -15.397], [-5.92, 7.202, -15.398], [-3.247, 5.305, -15.38], [-0.588, 3.397, -15.379], [1.41, 6.245, -15.37], [-1.253, 8.126, -15.354], [-5.517, 4.762, -14.508], [-0.347, 1.08, -14.514], [-3.583, 7.674, -14.463], [-2.909, 2.911, -14.449], [-0.941, 5.775, -14.447], [1.767, 3.858, -14.447], [-1.588, 1.981, -13.67], [-2.252, 6.701, -13.655], [-4.942, 8.609, -13.621], [0.405, 4.841, -13.603], [-4.257, 3.902, -13.588], [-6.931, 5.721, -13.466], [-1.938, 4.314, -12.625], [-4.54, 6.362, -12.616], [2.698, 5.304, -12.574], [0.804, 2.391, -12.56], [0.116, 7.202, -12.526], [-2.653, 8.964, -12.468], [0.387, 4.619, -11.62], [-4.294, 3.946, -11.587], [-2.135, 7.101, -10.26], [2.048, 7.079, -10.238], [-6.02, 6.967, -10.216], [-3.958, 11.238, -10.011], [-4.023, 5.658, -9.807], [-0.012, 5.952, -9.731], [-5.992, 8.483, -8.136], [-1.945, 2.789, -8.104], [-2.062, 8.484, -8.081], [0.018, 4.382, -7.979], [-4.021, 10.067, -7.966], [-4.009, 4.284, -7.934], [-4.012, 5.692, -6.018], [-2.006, 6.986, -6.018], [-8.024, 5.692, -6.018], [-6.018, 6.986, -6.018], [0.0, 5.692, -6.018], [2.006, 6.986, -6.018], [-2.006, 8.538, -4.012], [2.006, 2.846, -4.012], [-2.006, 2.846, -4.012], [-4.012, 4.398, -4.012], [-4.012, 10.09, -4.012], [0.0, 4.398, -4.012], [-4.012, 5.692, -2.006], [-2.006, 6.986, -2.006], [-8.024, 5.692, -2.006], [-6.018, 6.986, -2.006], [0.0, 5.692, -2.006], [2.006, 6.986, -2.006], [-2.006, 8.538, 0.0], [2.006, 2.846, 0.0], [-2.006, 2.846, 0.0], [-4.012, 4.398, 0.0], [-4.012, 10.09, 0.0], [0.0, 4.398, 0.0], [-4.012, 5.692, 2.006], [-2.006, 6.986, 2.006], [-8.024, 5.692, 2.006], [-6.018, 6.986, 2.006], [0.0, 5.692, 2.006], [2.006, 6.986, 2.006], [-2.006, 8.538, 4.012], [2.006, 2.846, 4.012], [-2.006, 2.846, 4.012], [-4.012, 4.398, 4.012], [-4.012, 10.09, 4.012], [0.0, 4.398, 4.012], [-4.012, 5.692, 6.018], [-2.006, 6.986, 6.018], [-8.024, 5.692, 6.018], [-6.018, 6.986, 6.018], [0.0, 5.692, 6.018], [2.006, 6.986, 6.018], [-4.072, 4.266, 7.923], [0.012, 4.339, 7.964], [-3.971, 10.094, 7.99], [-5.939, 8.528, 8.082], [-2.02, 2.804, 8.075], [-2.061, 8.401, 8.165], [-0.024, 0.268, 9.756], [0.013, 5.777, 9.81], [-4.089, 5.5, 9.887], [-5.952, 7.078, 10.172], [1.965, 7.155, 10.242], [-2.15, 6.88, 10.284], [-4.502, 3.519, 11.629], [0.099, 4.238, 11.653], [-3.353, 10.691, 11.785], [0.442, 1.879, 12.609], [-2.901, 8.389, 12.61], [-0.259, 6.738, 12.631], [-2.227, 3.768, 12.664], [-5.0, 5.831, 12.716], [2.375, 4.791, 12.73], [-0.607, 9.107, 13.637], [0.071, 4.345, 13.669], [-3.29, 10.962, 13.722], [-5.286, 8.099, 13.73], [-2.593, 6.185, 13.728], [2.082, 7.146, 13.747], [0.762, 8.106, 14.52], [-1.285, 5.264, 14.52], [1.423, 3.35, 14.53], [-1.942, 10.008, 14.525], [-3.944, 7.149, 14.543], [3.383, 6.208, 14.551], [-1.6, 7.634, 15.424], [-0.932, 2.882, 15.439], [1.068, 5.746, 15.451], [-6.285, 6.688, 15.457], [-3.605, 4.794, 15.449], [-4.283, 9.51, 15.461], [-3.937, 7.154, 16.369], [-1.938, 9.996, 16.339], [1.398, 3.359, 16.352], [3.414, 6.208, 16.362], [-1.264, 5.26, 16.349], [0.732, 8.11, 16.345], [-5.281, 8.104, 17.267], [-3.276, 10.949, 17.262], [0.067, 4.312, 17.258], [2.074, 7.158, 17.263], [-2.603, 6.209, 17.261], [-0.601, 9.054, 17.254], [0.402, 1.94, 18.162], [2.407, 4.785, 18.162], [-2.272, 3.838, 18.158], [-0.266, 6.684, 18.158], [-4.946, 5.732, 18.161], [-2.938, 8.58, 18.161], [-5.28, 8.103, 19.058], [-3.273, 10.949, 19.058], [0.067, 4.31, 19.056], [2.074, 7.157, 19.057], [-2.603, 6.207, 19.057], [-0.599, 9.053, 19.055], [1.404, 3.362, 19.972], [3.412, 6.207, 19.975], [-1.269, 5.26, 19.974], [0.735, 8.107, 19.972], [-3.942, 7.156, 19.973], [-1.936, 10.001, 19.973], [-0.936, 2.889, 20.868], [1.069, 5.735, 20.867], [-3.609, 4.786, 20.87], [-1.602, 7.632, 20.87], [-6.282, 6.681, 20.869], [-4.275, 9.528, 20.866], [1.406, 3.361, 21.762], [3.413, 6.204, 21.779], [-1.268, 5.26, 21.772], [0.734, 8.105, 21.769], [-3.938, 7.158, 21.767], [-1.934, 9.998, 21.774], [0.061, 4.312, 22.683], [2.072, 7.154, 22.666], [-2.602, 6.212, 22.68], [-0.609, 9.054, 22.683], [-5.273, 8.109, 22.664], [-3.268, 10.939, 22.68]]}, "structure_relaxed_in_r2scan": {"lattice_angstrom": [[4.012, 5.692, 0.0], [-8.024, 5.692, 0.0], [-1.692, 0.451, 38.973]], "species": ["Sc", "Sc", "Sc", "Sc", "Sc", "Sc", "B", "B", "B", "B", "B", "B", "B", "B", "B", "B", "B", "P", "Sc", "Sc", "Sc", "Sc", "Sc", "Sc", "P", "P", "P", "P", "P", "Al", "Al", "Al", "In", "In", "In", "P", "P", "P", "Al", "P", "Al", "P", "Al", "P", "In", "In", "In", "P", "P", "P", "Al", "P", "Al", "P", "Al", "P", "In", "In", "In", "P", "P", "P", "Al", "P", "Al", "P", "Al", "P", "In", "In", "In", "P", "P", "P", "Al", "P", "Al", "P", "Al", "P", "P", "P", "P", "In", "In", "In", "Al", "Al", "Al", "P", "P", "P", "P", "P", "P", "Sc", "Sc", "Sc", "Sc", "Sc", "Sc", "B", "B", "B", "B", "B", "B", "B", "B", "B", "B", "B", "B", "Sc", "Sc", "Sc", "Sc", "Sc", "Sc", "B", "B", "B", "B", "B", "B", "B", "B", "B", "B", "B", "B", "Sc", "Sc", "Sc", "Sc", "Sc", "Sc", "B", "B", "B", "B", "B", "B", "B", "B", "B", "B", "B", "B", "Sc", "Sc", "Sc", "Sc", "Sc", "Sc", "B", "B", "B", "B", "B", "B", "B", "B", "B", "B", "B", "B"], "cartesian_positions_angstrom": [[-3.933, 10.005, -15.383], [-5.91, 7.194, -15.395], [-3.244, 5.299, -15.382], [-0.572, 3.387, -15.374], [1.425, 6.242, -15.352], [-1.246, 8.117, -15.347], [-5.503, 4.758, -14.51], [-0.328, 1.076, -14.526], [-3.585, 7.665, -14.507], [-2.912, 2.915, -14.469], [-0.916, 5.767, -14.473], [1.771, 3.86, -14.465], [-1.588, 1.979, -13.676], [-2.251, 6.685, -13.659], [-4.928, 8.6, -13.639], [0.406, 4.846, -13.618], [-4.251, 3.893, -13.605], [-6.919, 5.709, -13.448], [-1.939, 4.299, -12.629], [-4.502, 6.367, -12.611], [2.696, 5.279, -12.578], [0.85, 2.392, -12.546], [0.126, 7.2, -12.515], [-2.653, 8.939, -12.454], [0.369, 4.617, -11.628], [-4.282, 3.941, -11.586], [-2.151, 7.087, -10.251], [2.033, 7.046, -10.222], [-6.027, 6.974, -10.214], [-3.946, 11.198, -10.042], [-4.055, 5.658, -9.8], [-0.032, 5.945, -9.729], [-5.998, 8.485, -8.136], [-1.956, 2.789, -8.111], [-2.075, 8.487, -8.08], [0.008, 4.382, -7.975], [-4.032, 10.071, -7.967], [-4.019, 4.292, -7.931], [-4.012, 5.692, -6.018], [-2.006, 6.986, -6.018], [-8.024, 5.692, -6.018], [-6.018, 6.986, -6.018], [0.0, 5.692, -6.018], [2.006, 6.986, -6.018], [-2.006, 8.538, -4.012], [2.006, 2.846, -4.012], [-2.006, 2.846, -4.012], [-4.012, 4.398, -4.012], [-4.012, 10.09, -4.012], [0.0, 4.398, -4.012], [-4.012, 5.692, -2.006], [-2.006, 6.986, -2.006], [-8.024, 5.692, -2.006], [-6.018, 6.986, -2.006], [0.0, 5.692, -2.006], [2.006, 6.986, -2.006], [-2.006, 8.538, 0.0], [2.006, 2.846, 0.0], [-2.006, 2.846, 0.0], [-4.012, 4.398, 0.0], [-4.012, 10.09, 0.0], [0.0, 4.398, 0.0], [-4.012, 5.692, 2.006], [-2.006, 6.986, 2.006], [-8.024, 5.692, 2.006], [-6.018, 6.986, 2.006], [0.0, 5.692, 2.006], [2.006, 6.986, 2.006], [-2.006, 8.538, 4.012], [2.006, 2.846, 4.012], [-2.006, 2.846, 4.012], [-4.012, 4.398, 4.012], [-4.012, 10.09, 4.012], [0.0, 4.398, 4.012], [-4.012, 5.692, 6.018], [-2.006, 6.986, 6.018], [-8.024, 5.692, 6.018], [-6.018, 6.986, 6.018], [0.0, 5.692, 6.018], [2.006, 6.986, 6.018], [-4.074, 4.272, 7.922], [0.003, 4.339, 7.957], [-3.98, 10.078, 7.98], [-5.953, 8.524, 8.081], [-2.024, 2.802, 8.075], [-2.06, 8.399, 8.157], [-0.043, 0.239, 9.749], [-0.015, 5.764, 9.806], [-4.103, 5.497, 9.883], [-5.984, 7.036, 10.164], [1.95, 7.113, 10.212], [-2.157, 6.874, 10.258], [-4.483, 3.537, 11.641], [0.099, 4.239, 11.659], [-3.364, 10.698, 11.806], [0.468, 1.884, 12.616], [-2.88, 8.38, 12.579], [-0.24, 6.744, 12.646], [-2.219, 3.771, 12.683], [-4.98, 5.846, 12.725], [2.37, 4.809, 12.738], [-0.62, 9.105, 13.665], [0.073, 4.346, 13.694], [-3.276, 10.978, 13.747], [-5.282, 8.1, 13.734], [-2.592, 6.197, 13.735], [2.078, 7.149, 13.752], [0.752, 8.121, 14.555], [-1.264, 5.276, 14.549], [1.427, 3.366, 14.556], [-1.933, 10.016, 14.532], [-3.935, 7.158, 14.582], [3.417, 6.218, 14.581], [-1.597, 7.636, 15.43], [-0.927, 2.887, 15.44], [1.074, 5.751, 15.449], [-6.27, 6.697, 15.455], [-3.599, 4.795, 15.457], [-4.276, 9.514, 15.474], [-3.926, 7.165, 16.369], [-1.936, 10.001, 16.346], [1.396, 3.376, 16.35], [3.422, 6.203, 16.361], [-1.254, 5.257, 16.348], [0.734, 8.13, 16.346], [-5.276, 8.111, 17.28], [-3.266, 10.952, 17.275], [0.073, 4.31, 17.272], [2.083, 7.164, 17.268], [-2.601, 6.206, 17.275], [-0.599, 9.06, 17.271], [0.407, 1.941, 18.164], [2.41, 4.791, 18.159], [-2.262, 3.844, 18.16], [-0.264, 6.685, 18.165], [-4.945, 5.738, 18.159], [-2.93, 8.584, 18.16], [-5.283, 8.107, 19.07], [-3.266, 10.953, 19.058], [0.075, 4.312, 19.056], [2.078, 7.162, 19.062], [-2.596, 6.213, 19.061], [-0.599, 9.058, 19.059], [1.41, 3.371, 19.986], [3.419, 6.206, 19.982], [-1.266, 5.263, 19.988], [0.734, 8.104, 19.983], [-3.933, 7.158, 19.981], [-1.936, 10.005, 19.99], [-0.932, 2.897, 20.886], [1.068, 5.733, 20.884], [-3.603, 4.788, 20.893], [-1.598, 7.633, 20.888], [-6.279, 6.684, 20.891], [-4.271, 9.53, 20.885], [1.409, 3.369, 21.766], [3.409, 6.206, 21.772], [-1.262, 5.261, 21.771], [0.744, 8.107, 21.776], [-3.936, 7.162, 21.77], [-1.936, 10.002, 21.773], [0.053, 4.314, 22.7], [2.086, 7.155, 22.676], [-2.592, 6.208, 22.705], [-0.618, 9.065, 22.706], [-5.271, 8.116, 22.681], [-3.258, 10.945, 22.69]]}}, {"contact_face": "(0001)", "contact_strains_percent": [4.6, 2.1], "area_angstrom2": 91.3, "formula": "Al24B80In23P52Sc50", "electron_barrier_eV": 1.07, "hole_barrier_eV": 1.17, "interface_energy_J_per_m2": 0.86, "rough_electron_barriers_at_the_semiconductors_upper_and_lower_faces_from_the_field_in_its_middle_eV": [1.14, 0.99], "k_mesh": [6, 2, 1], "largest_force_eV_per_angstrom": 0.066, "relaxation_settled": true, "thickest_mixed_layer_angstrom": 0.0, "contact_atoms": 130, "contact_atoms_over_3.6_angstrom_from_the_semiconductors": 104, "structure_from_the_learned_potential": {"lattice_angstrom": [[0.0, 5.692, 0.0], [-16.047, 0.0, 0.0], [0.426, 2.035, 40.885]], "species": ["B", "B", "B", "B", "B", "B", "B", "B", "B", "B", "B", "B", "B", "B", "B", "B", "B", "B", "B", "B", "Sc", "Sc", "Sc", "Sc", "Sc", "Sc", "Sc", "Sc", "Sc", "Sc", "P", "P", "P", "P", "P", "In", "In", "In", "P", "Al", "Al", "P", "P", "Al", "Al", "P", "In", "In", "In", "P", "P", "In", "P", "P", "Al", "P", "Al", "P", "Al", "P", "Al", "P", "In", "In", "In", "In", "P", "P", "P", "P", "Al", "P", "Al", "P", "Al", "P", "Al", "P", "In", "In", "In", "In", "P", "P", "P", "P", "Al", "P", "Al", "P", "Al", "P", "Al", "P", "In", "In", "In", "In", "P", "P", "P", "P", "Al", "P", "Al", "P", "Al", "P", "Al", "P", "P", "P", "P", "P", "In", "In", "In", "In", "Al", "Al", "Al", "Al", "P", "P", "P", "P", "P", "P", "P", "Sc", "Sc", "Sc", "Sc", "Sc", "Sc", "Sc", "Sc", "Sc", "Sc", "B", "B", "B", "B", "B", "B", "B", "B", "B", "B", "B", "B", "B", "B", "B", "B", "B", "B", "B", "B", "Sc", "Sc", "Sc", "Sc", "Sc", "Sc", "Sc", "Sc", "Sc", "Sc", "B", "B", "B", "B", "B", "B", "B", "B", "B", "B", "B", "B", "B", "B", "B", "B", "B", "B", "B", "B", "Sc", "Sc", "Sc", "Sc", "Sc", "Sc", "Sc", "Sc", "Sc", "Sc", "B", "B", "B", "B", "B", "B", "B", "B", "B", "B", "B", "B", "B", "B", "B", "B", "B", "B", "B", "B", "Sc", "Sc", "Sc", "Sc", "Sc", "Sc", "Sc", "Sc", "Sc", "Sc"], "cartesian_positions_angstrom": [[-5.213, 2.304, -15.942], [-14.818, 2.304, -15.938], [-8.438, 4.281, -15.945], [-13.216, 5.209, -15.937], [-6.815, 5.21, -15.94], [-11.589, 4.28, -15.942], [-10.014, 1.451, -15.929], [-6.805, 1.384, -15.916], [-13.223, 1.384, -15.911], [-1.992, 2.297, -15.894], [-5.202, 4.262, -15.903], [-14.826, 4.261, -15.898], [-11.571, 2.364, -15.907], [-8.458, 2.364, -15.908], [-3.601, 5.174, -15.878], [-0.384, 5.174, -15.876], [-10.015, 5.213, -15.886], [-3.598, 1.354, -15.852], [-0.382, 1.354, -15.849], [-1.991, 4.235, -15.846], [-6.861, 3.32, -14.376], [-13.165, 3.316, -14.374], [-3.658, 3.246, -14.258], [-0.326, 3.246, -14.256], [-11.62, 0.479, -14.186], [-8.41, 0.48, -14.185], [-5.254, 0.417, -14.134], [-14.775, 0.413, -14.128], [-1.992, 0.4, -14.072], [-10.013, 3.426, -14.095], [-10.02, 1.588, -12.436], [-12.438, 4.579, -12.292], [-7.61, 4.572, -12.291], [-0.165, 4.792, -12.13], [-3.836, 4.788, -12.132], [-14.395, 2.703, -11.944], [-5.645, 2.703, -11.94], [-1.994, 2.784, -11.921], [-10.022, 1.092, -10.296], [-7.94, 5.591, -10.171], [-12.107, 5.593, -10.17], [-5.994, 1.301, -9.908], [-14.048, 1.303, -9.908], [-3.97, 5.754, -9.974], [-0.027, 5.756, -9.972], [-1.998, 1.384, -9.853], [-10.026, 2.758, -8.185], [-6.038, 2.894, -7.963], [-14.014, 2.894, -7.963], [-11.995, 4.397, -8.083], [-8.056, 4.397, -8.083], [-2.002, 2.936, -7.905], [-16.03, 4.417, -8.009], [-4.02, 4.417, -8.01], [-12.035, 0.0, -6.018], [-14.041, 1.294, -6.018], [-8.024, 0.0, -6.018], [-10.03, 1.294, -6.018], [-4.012, 0.0, -6.018], [-6.018, 1.294, -6.018], [-16.047, 0.0, -6.018], [-2.006, 1.294, -6.018], [-14.041, 2.846, -4.012], [-10.03, 2.846, -4.012], [-6.018, 2.846, -4.012], [-2.006, 2.846, -4.012], [-12.035, 4.398, -4.012], [-8.024, 4.398, -4.012], [-4.012, 4.398, -4.012], [-16.047, 4.398, -4.012], [-12.035, 0.0, -2.006], [-14.041, 1.294, -2.006], [-8.024, 0.0, -2.006], [-10.03, 1.294, -2.006], [-4.012, 0.0, -2.006], [-6.018, 1.294, -2.006], [-16.047, 0.0, -2.006], [-2.006, 1.294, -2.006], [-14.041, 2.846, 0.0], [-10.03, 2.846, 0.0], [-6.018, 2.846, 0.0], [-2.006, 2.846, 0.0], [-12.035, 4.398, 0.0], [-8.024, 4.398, 0.0], [-4.012, 4.398, 0.0], [-16.047, 4.398, 0.0], [-12.035, 0.0, 2.006], [-14.041, 1.294, 2.006], [-8.024, 0.0, 2.006], [-10.03, 1.294, 2.006], [-4.012, 0.0, 2.006], [-6.018, 1.294, 2.006], [-16.047, 0.0, 2.006], [-2.006, 1.294, 2.006], [-14.041, 2.846, 4.012], [-10.03, 2.846, 4.012], [-6.018, 2.846, 4.012], [-2.006, 2.846, 4.012], [-12.035, 4.398, 4.012], [-8.024, 4.398, 4.012], [-4.012, 4.398, 4.012], [-16.047, 4.398, 4.012], [-12.035, 0.0, 6.018], [-14.041, 1.294, 6.018], [-8.024, 0.0, 6.018], [-10.03, 1.294, 6.018], [-4.012, 0.0, 6.018], [-6.018, 1.294, 6.018], [-16.047, 0.0, 6.018], [-2.006, 1.294, 6.018], [-16.05, 4.264, 7.85], [-12.002, 4.345, 7.91], [-4.05, 4.354, 7.913], [-8.028, 4.358, 8.017], [-6.058, 2.767, 8.153], [-9.996, 2.759, 8.159], [-2.049, 2.76, 8.173], [-14.01, 2.756, 8.175], [-0.009, 5.573, 9.757], [-4.114, 5.788, 9.785], [-11.95, 5.765, 9.791], [-8.018, 5.39, 10.146], [-2.024, 1.166, 10.319], [-14.04, 1.155, 10.316], [-6.165, 1.302, 10.387], [-9.891, 1.281, 10.393], [-0.016, 3.7, 11.124], [-11.798, 3.941, 11.118], [-4.304, 3.98, 11.118], [-7.99, 2.445, 12.51], [-14.348, 2.601, 12.637], [-6.295, 5.254, 12.584], [-9.701, 5.247, 12.589], [-1.628, 2.573, 12.669], [-3.068, 5.346, 12.753], [-12.895, 5.374, 12.783], [-4.811, 2.379, 12.761], [-11.159, 2.391, 12.767], [-16.004, 5.427, 12.847], [-7.986, 0.547, 14.298], [-6.401, 3.398, 14.315], [-9.568, 3.402, 14.319], [-7.987, 4.322, 14.329], [-6.416, 1.473, 14.346], [-16.007, 1.618, 14.413], [-9.558, 1.472, 14.35], [-4.781, 0.529, 14.374], [-11.184, 0.538, 14.382], [-14.412, 4.39, 14.438], [-12.819, 1.563, 14.418], [-3.16, 1.542, 14.416], [-1.561, 4.388, 14.445], [-1.568, 0.65, 14.441], [-14.405, 0.666, 14.445], [-3.177, 3.447, 14.453], [-12.797, 3.452, 14.466], [-4.769, 4.354, 14.46], [-11.206, 4.361, 14.463], [-16.008, 3.474, 14.506], [-7.984, 2.458, 16.13], [-6.392, 5.304, 16.144], [-11.182, 2.474, 16.173], [-9.578, 5.306, 16.147], [-14.405, 2.505, 16.213], [-12.796, 5.337, 16.199], [-1.569, 2.501, 16.212], [-16.011, 5.354, 16.211], [-4.79, 2.47, 16.171], [-3.178, 5.331, 16.198], [-6.383, 3.428, 17.91], [-4.782, 0.584, 17.923], [-9.582, 3.429, 17.908], [-7.982, 0.58, 17.903], [-12.79, 3.44, 17.942], [-11.184, 0.587, 17.921], [-16.009, 3.446, 17.961], [-14.401, 0.598, 17.947], [-3.178, 3.436, 17.943], [-1.569, 0.596, 17.948], [-6.385, 1.516, 17.912], [-4.782, 4.367, 17.932], [-9.584, 1.518, 17.911], [-7.984, 4.36, 17.908], [-12.794, 1.533, 17.936], [-11.188, 4.37, 17.929], [-16.01, 1.538, 17.952], [-14.403, 4.382, 17.951], [-3.177, 1.529, 17.938], [-1.568, 4.38, 17.952], [-7.983, 2.479, 19.674], [-6.383, 5.324, 19.68], [-11.188, 2.484, 19.683], [-9.585, 5.327, 19.676], [-14.403, 2.486, 19.705], [-12.794, 5.332, 19.695], [-1.571, 2.483, 19.708], [-16.011, 5.332, 19.71], [-4.78, 2.479, 19.69], [-3.176, 5.327, 19.7], [-6.379, 3.436, 21.444], [-4.774, 0.586, 21.452], [-9.586, 3.441, 21.435], [-7.982, 0.595, 21.434], [-12.795, 3.439, 21.453], [-11.19, 0.596, 21.44], [-16.01, 3.433, 21.469], [-14.403, 0.589, 21.46], [-3.17, 3.432, 21.464], [-1.567, 0.585, 21.468], [-6.382, 1.528, 21.441], [-4.776, 4.37, 21.452], [-9.587, 1.533, 21.438], [-7.985, 4.375, 21.438], [-12.795, 1.531, 21.45], [-11.19, 4.378, 21.444], [-16.01, 1.524, 21.465], [-14.403, 4.374, 21.46], [-3.172, 1.522, 21.459], [-1.568, 4.367, 21.467], [-7.992, 2.496, 23.189], [-6.387, 5.332, 23.189], [-11.185, 2.496, 23.193], [-9.588, 5.346, 23.188], [-14.404, 2.479, 23.206], [-12.791, 5.333, 23.194], [-1.568, 2.469, 23.228], [-16.013, 5.317, 23.221], [-4.776, 2.478, 23.201], [-3.169, 5.316, 23.217]]}, "structure_relaxed_in_r2scan": {"lattice_angstrom": [[0.0, 5.692, 0.0], [-16.047, 0.0, 0.0], [0.427, 2.026, 40.807]], "species": ["B", "B", "B", "B", "B", "B", "B", "B", "B", "B", "B", "B", "B", "B", "B", "B", "B", "B", "B", "B", "Sc", "Sc", "Sc", "Sc", "Sc", "Sc", "Sc", "Sc", "Sc", "Sc", "P", "P", "P", "P", "P", "In", "In", "In", "P", "Al", "Al", "P", "P", "Al", "Al", "P", "In", "In", "In", "P", "P", "In", "P", "P", "Al", "P", "Al", "P", "Al", "P", "Al", "P", "In", "In", "In", "In", "P", "P", "P", "P", "Al", "P", "Al", "P", "Al", "P", "Al", "P", "In", "In", "In", "In", "P", "P", "P", "P", "Al", "P", "Al", "P", "Al", "P", "Al", "P", "In", "In", "In", "In", "P", "P", "P", "P", "Al", "P", "Al", "P", "Al", "P", "Al", "P", "P", "P", "P", "P", "In", "In", "In", "In", "Al", "Al", "Al", "Al", "P", "P", "P", "P", "P", "P", "P", "Sc", "Sc", "Sc", "Sc", "Sc", "Sc", "Sc", "Sc", "Sc", "Sc", "B", "B", "B", "B", "B", "B", "B", "B", "B", "B", "B", "B", "B", "B", "B", "B", "B", "B", "B", "B", "Sc", "Sc", "Sc", "Sc", "Sc", "Sc", "Sc", "Sc", "Sc", "Sc", "B", "B", "B", "B", "B", "B", "B", "B", "B", "B", "B", "B", "B", "B", "B", "B", "B", "B", "B", "B", "Sc", "Sc", "Sc", "Sc", "Sc", "Sc", "Sc", "Sc", "Sc", "Sc", "B", "B", "B", "B", "B", "B", "B", "B", "B", "B", "B", "B", "B", "B", "B", "B", "B", "B", "B", "B", "Sc", "Sc", "Sc", "Sc", "Sc", "Sc", "Sc", "Sc", "Sc", "Sc"], "cartesian_positions_angstrom": [[-5.213, 2.316, -15.924], [-14.82, 2.317, -15.922], [-8.432, 4.286, -15.938], [-13.214, 5.21, -15.913], [-6.816, 5.21, -15.914], [-11.601, 4.287, -15.937], [-10.016, 1.451, -15.908], [-6.813, 1.405, -15.874], [-13.22, 1.405, -15.872], [-1.994, 2.314, -15.885], [-5.208, 4.273, -15.895], [-14.826, 4.272, -15.89], [-11.583, 2.36, -15.902], [-8.448, 2.36, -15.905], [-3.602, 5.187, -15.857], [-0.384, 5.187, -15.853], [-10.015, 5.223, -15.873], [-3.6, 1.381, -15.833], [-0.386, 1.382, -15.834], [-1.993, 4.247, -15.854], [-6.856, 3.332, -14.384], [-13.173, 3.33, -14.38], [-3.654, 3.27, -14.279], [-0.336, 3.269, -14.278], [-11.619, 0.476, -14.204], [-8.414, 0.474, -14.202], [-5.233, 0.43, -14.152], [-14.798, 0.425, -14.147], [-1.995, 0.407, -14.095], [-10.017, 3.424, -14.113], [-10.022, 1.567, -12.416], [-12.417, 4.557, -12.287], [-7.628, 4.548, -12.288], [-0.152, 4.734, -12.116], [-3.843, 4.734, -12.116], [-14.394, 2.674, -11.956], [-5.648, 2.669, -11.957], [-1.999, 2.726, -11.948], [-10.022, 1.108, -10.281], [-7.937, 5.593, -10.175], [-12.11, 5.597, -10.173], [-5.991, 1.291, -9.913], [-14.057, 1.293, -9.913], [-3.973, 5.739, -9.976], [-0.027, 5.74, -9.976], [-2.0, 1.361, -9.865], [-10.025, 2.768, -8.184], [-6.039, 2.886, -7.973], [-14.013, 2.887, -7.972], [-11.998, 4.4, -8.077], [-8.054, 4.399, -8.076], [-2.002, 2.922, -7.921], [-16.031, 4.409, -8.003], [-4.021, 4.408, -8.003], [-12.035, 0.0, -6.018], [-14.041, 1.294, -6.018], [-8.024, 0.0, -6.018], [-10.03, 1.294, -6.018], [-4.012, 0.0, -6.018], [-6.018, 1.294, -6.018], [-16.047, 0.0, -6.018], [-2.006, 1.294, -6.018], [-14.041, 2.846, -4.012], [-10.03, 2.846, -4.012], [-6.018, 2.846, -4.012], [-2.006, 2.846, -4.012], [-12.035, 4.398, -4.012], [-8.024, 4.398, -4.012], [-4.012, 4.398, -4.012], [-16.047, 4.398, -4.012], [-12.035, 0.0, -2.006], [-14.041, 1.294, -2.006], [-8.024, 0.0, -2.006], [-10.03, 1.294, -2.006], [-4.012, 0.0, -2.006], [-6.018, 1.294, -2.006], [-16.047, 0.0, -2.006], [-2.006, 1.294, -2.006], [-14.041, 2.846, 0.0], [-10.03, 2.846, 0.0], [-6.018, 2.846, 0.0], [-2.006, 2.846, 0.0], [-12.035, 4.398, 0.0], [-8.024, 4.398, 0.0], [-4.012, 4.398, 0.0], [-16.047, 4.398, 0.0], [-12.035, 0.0, 2.006], [-14.041, 1.294, 2.006], [-8.024, 0.0, 2.006], [-10.03, 1.294, 2.006], [-4.012, 0.0, 2.006], [-6.018, 1.294, 2.006], [-16.047, 0.0, 2.006], [-2.006, 1.294, 2.006], [-14.041, 2.846, 4.012], [-10.03, 2.846, 4.012], [-6.018, 2.846, 4.012], [-2.006, 2.846, 4.012], [-12.035, 4.398, 4.012], [-8.024, 4.398, 4.012], [-4.012, 4.398, 4.012], [-16.047, 4.398, 4.012], [-12.035, 0.0, 6.018], [-14.041, 1.294, 6.018], [-8.024, 0.0, 6.018], [-10.03, 1.294, 6.018], [-4.012, 0.0, 6.018], [-6.018, 1.294, 6.018], [-16.047, 0.0, 6.018], [-2.006, 1.294, 6.018], [-16.049, 4.27, 7.868], [-11.996, 4.335, 7.914], [-4.05, 4.345, 7.918], [-8.026, 4.367, 8.036], [-6.064, 2.769, 8.156], [-9.983, 2.758, 8.164], [-2.043, 2.768, 8.176], [-14.008, 2.766, 8.179], [-0.005, 5.586, 9.784], [-4.111, 5.786, 9.795], [-11.947, 5.761, 9.798], [-8.012, 5.401, 10.172], [-2.029, 1.174, 10.302], [-14.025, 1.163, 10.301], [-6.145, 1.311, 10.369], [-9.904, 1.283, 10.371], [0.004, 3.702, 11.131], [-11.766, 3.949, 11.133], [-4.335, 3.994, 11.138], [-7.985, 2.482, 12.594], [-14.343, 2.588, 12.669], [-6.296, 5.26, 12.615], [-9.698, 5.25, 12.617], [-1.627, 2.569, 12.691], [-3.076, 5.365, 12.779], [-12.891, 5.378, 12.801], [-4.828, 2.387, 12.786], [-11.137, 2.393, 12.788], [-16.003, 5.413, 12.871], [-7.988, 0.557, 14.329], [-6.394, 3.425, 14.338], [-9.578, 3.426, 14.336], [-7.986, 4.357, 14.347], [-6.414, 1.475, 14.366], [-16.009, 1.6, 14.428], [-9.557, 1.474, 14.37], [-4.785, 0.55, 14.394], [-11.186, 0.555, 14.393], [-14.408, 4.38, 14.441], [-12.808, 1.558, 14.42], [-3.164, 1.548, 14.418], [-1.561, 4.381, 14.445], [-1.566, 0.654, 14.446], [-14.407, 0.663, 14.448], [-3.181, 3.452, 14.458], [-12.79, 3.454, 14.471], [-4.767, 4.353, 14.475], [-11.205, 4.354, 14.477], [-16.01, 3.463, 14.498], [-7.983, 2.472, 16.137], [-6.386, 5.312, 16.149], [-11.179, 2.473, 16.169], [-9.584, 5.311, 16.15], [-14.402, 2.506, 16.208], [-12.796, 5.339, 16.19], [-1.572, 2.504, 16.207], [-16.009, 5.353, 16.203], [-4.79, 2.47, 16.166], [-3.175, 5.336, 16.188], [-6.386, 3.437, 17.903], [-4.78, 0.594, 17.922], [-9.584, 3.439, 17.902], [-7.985, 0.595, 17.907], [-12.792, 3.45, 17.934], [-11.189, 0.597, 17.917], [-16.01, 3.455, 17.946], [-14.402, 0.606, 17.94], [-3.178, 3.449, 17.93], [-1.57, 0.606, 17.938], [-6.385, 1.516, 17.906], [-4.777, 4.363, 17.932], [-9.582, 1.517, 17.903], [-7.983, 4.358, 17.899], [-12.794, 1.526, 17.925], [-11.192, 4.366, 17.932], [-16.01, 1.533, 17.94], [-14.403, 4.377, 17.936], [-3.176, 1.523, 17.926], [-1.569, 4.375, 17.937], [-7.984, 2.483, 19.651], [-6.383, 5.326, 19.654], [-11.188, 2.485, 19.658], [-9.585, 5.329, 19.651], [-14.402, 2.486, 19.679], [-12.793, 5.33, 19.666], [-1.569, 2.485, 19.683], [-16.009, 5.33, 19.677], [-4.78, 2.482, 19.663], [-3.176, 5.328, 19.673], [-6.381, 3.446, 21.417], [-4.776, 0.596, 21.414], [-9.587, 3.453, 21.404], [-7.985, 0.601, 21.398], [-12.798, 3.448, 21.422], [-11.192, 0.602, 21.4], [-16.01, 3.446, 21.431], [-14.404, 0.599, 21.419], [-3.171, 3.443, 21.427], [-1.567, 0.593, 21.422], [-6.381, 1.519, 21.41], [-4.776, 4.366, 21.406], [-9.586, 1.523, 21.408], [-7.986, 4.37, 21.398], [-12.796, 1.522, 21.416], [-11.188, 4.373, 21.403], [-16.01, 1.517, 21.438], [-14.404, 4.369, 21.413], [-3.172, 1.516, 21.434], [-1.567, 4.366, 21.422], [-7.99, 2.494, 23.136], [-6.383, 5.327, 23.136], [-11.186, 2.496, 23.136], [-9.588, 5.346, 23.143], [-14.404, 2.483, 23.15], [-12.792, 5.326, 23.141], [-1.567, 2.474, 23.166], [-16.012, 5.314, 23.166], [-4.775, 2.485, 23.145], [-3.171, 5.315, 23.164]]}}], "notes_on_the_results": {"notes": ["in cells 1 and 2 the two interfaces together are rich in the semiconductor's anions, as the search could choose among a face's endings and add atoms; a real contact with fewer to draw on could have another barrier", "the search could add or remove atoms at the chemical potentials given, as if from a reservoir, and the interface energy includes what that gained; had the two crystals been their only source, with pure elements left over or the alloy's proportions shifted, the same cells would give 2.13 J/m², or less if those elements reacted in turn"]}, "run_times": ["structure search with the learned potential PET-MAD, 7 runs (167 to 246 atoms): 511 to 1,144 s each on 16 vCPUs (AMD EPYC, Intel Xeon).", "r²SCAN relaxation in our DFT code, 2 runs (167 to 229 atoms): 175 to 303 s each on 16 vCPUs (AMD EPYC, Intel Xeon).", "r²SCAN single point in our DFT code (167 atoms): 342 s on 16 vCPUs (AMD EPYC).", "r²SCAN single point in our DFT code (229 atoms): 127 s on 60 vCPUs (AMD EPYC)."]}